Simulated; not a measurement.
{"formula": "La6GeS4", "space_group": "Cmcm", "property": "Bader charges", "method": {"name": "r²SCAN+rVV10, with Bader's analysis of the density", "program": "our DFT code", "known_error": "In our tests on over 100 crystals, our DFT code's and VASP's mean charges of an element differed by 0.01 e in the median, and by about 0.3 e at most, in perchlorates, where our DFT code's match a calculation with all the electrons."}, "notes": ["Sites are numbered by element in the order of the structure's list, and are given only where an element's atoms differ by 0.05 e or more.", "A Bader charge is not an oxidation state: in a salt it's usually smaller, and in an alloy it also counts how the atoms share the space.", "Our own script averages the atoms' charges, and gives any maximum of the density on a bond between two like atoms of a non-metal or metalloid to those atoms.", "Electrons between the atoms, as in an electride, count as an atom's unless the density has a maximum there.", "The remaining notes are on the crystal's structure and ground state.", "r²SCAN+rVV10 can give a metal moments that are too large, or that the real one lacks, and can choose the wrong order."], "caution": "The crystal's structure or ground state is in some doubt; see the notes after the results.", "structure": {"cell": {"a": 4.205, "b": 13.616, "c": 21.016}, "sites": [["La", "4a", 0, 0, 0], ["La", "4c", 0, 0.1757, 0.25], ["La", "8f", 0, 0.272, 0.5837], ["La", "8f", 0, 0.4524, 0.1641], ["Ge", "4c", 0, 0.8378, 0.25], ["S", "8f", 0, 0.092, 0.1248], ["S", "8f", 0, 0.3629, 0.0408]], "relaxed_in": "r²SCAN+rVV10", "starting_structure": "a calculated one from the Alexandria database"}, "values": {"mean_charges_e": {"La": 1.39, "Ge": -2.01, "S": -1.59}, "charges_of_unlike_sites_e": {"La1": 1.56, "La2": 1.24, "La3": 1.49, "La4": 1.28}, "mean_basin_volumes_Å3": {"La": 25.2, "Ge": 38.4, "S": 27.8}}, "ground_state": {"method": "r²SCAN+rVV10", "program": "our DFT code", "energy_above_hull_meV_per_atom": 36, "magnetic_order": "ferromagnetic", "kind_of_order_is_decided_in_this_method": false}, "notes_on_the_results": {"notes": ["The remaining notes are on the crystal's structure and ground state.", "The magnetic order is undecided, since a rougher run with opposed spins, which are slight within the atomic spheres, ended near or below parallel spins and wasn't followed up."]}, "run_times": {"this_property": ["Our DFT code, r²SCAN+rVV10 single point with Bader charges (22 atoms, 160 k-points, spin-polarised): 2.8 min on 16 vCPUs (AMD EPYC)."]}}